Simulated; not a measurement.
{"conductor": "TiN (rock salt)", "boundary": "Σ3 (110)/(114)[1-10] asymmetric tilt boundary", "disorientation_deg": 60.0, "series": ["The resistance of grain boundaries in TiN (rock salt): the misorientation of the (111) twin, on other planes through [1-10]", "The resistance of the Σ3 (110)/(114)[1-10] asymmetric tilt boundary in cubic conductors"], "method": "Landauer transmission at zero bias between two semi-infinite perfect crystals, from plane-wave PAW DFT in our DFT code, in r²SCAN, PBEsol and LAK (the meta-GGA of Lebeda, Aschebrock and Kümmel), all on one structure. The junction's potential comes from a slab of 200 atoms, with about 15 Å or more of each crystal, k-points that span 57 Å or more, Fermi–Dirac occupations at 300 K and no search for lower electronic states. Each crystal's potential comes from a bulk run of its own. The plane waves fade out smoothly around 510 eV in r²SCAN, 480 eV in PBEsol and 570 eV in LAK. The conductance per area, G, is averaged over the electrons' energies at 300 K, with the atoms at rest, and is summed over 282 inequivalent k-points in r²SCAN, which the program refined. With G₁ and G₂ the perfect crystals' ballistic conductances, the specific resistance is 1/G − (1/G₁ + 1/G₂)/2, a formula that takes the arriving electrons' directions to be randomised. 1 fΩ m² is 10⁻¹⁵ Ω m². In r²SCAN, PBEsol and LAK we left out the program's second self-consistent run, at 300 K and on refined k-points.", "structure_found_by": "The clean boundary is flat, ordered and at 0 K. 689 trials on interatomic potentials, ranked by the learned potential PET-MAD, proposed its forms, at the crystal's own composition. r²SCAN relaxed the best in a periodic bicrystal, whose boundaries are about 13 Å apart, and this is the lowest that ended soundly, or the simplest that ties with it. It was then set between two perfect crystals at r²SCAN's lattice, which were held at the offset of that bicrystal's grains, and r²SCAN relaxed the 20 Å between them again, in a slab with about 7 Å or more of each.", "tests": "On 15 ordered grain boundaries in 11 conductors, 25 Å of each crystal in the slab changed the resistance by at most 0.5%. Relaxing a region about 10 Å thicker around each of those boundaries changed its resistance by at most 2%. As a second code, SIESTA with TBtrans repeated 200 of our smaller ordered boundaries in PBEsol, on the same structures and by the same formula. Of those, 95 had a guest, and 183 were drawn at random. It gave no result on 2 more. Our DFT code's whole resistance differed from SIESTA's by a median 1.3%, and by at most 20%.", "lab_check": "We found no usable measurement of the resistance of a boundary or fault in such a compound. On elemental metals' clean boundaries this method missed its lab check, as in earlier studies, since real polycrystals resisted up to several times as much.", "doubts": ["Some of these results are doubtful; see the notes after them."], "results": {"r²SCAN": {"specific_resistance_fOhm_m2": 1.46, "conductance_per_fOhm_m2": 0.4394, "perfect_crystal's_ballistic_conductance_per_fOhm_m2": {"lower grain": 1.26, "upper grain": 1.2}, "percent_of_channels_reflected": {"lower grain": 65.1, "upper grain": 63.4}, "percent_that_must_reflect_for_want_of_a_channel_at_the_same_wavevector_of_this_cell": {"lower grain": 16.0, "upper grain": 12.0}, "program's_estimate_of_the_k_sum's_error_in_the_conductance_percent": 0.7}, "PBEsol": {"specific_resistance_fOhm_m2": 1.41, "conductance_per_fOhm_m2": 0.4495, "perfect_crystal's_ballistic_conductance_per_fOhm_m2": {"lower grain": 1.26, "upper grain": 1.2}, "percent_of_channels_reflected": {"lower grain": 64.2, "upper grain": 62.4}, "percent_that_must_reflect_for_want_of_a_channel_at_the_same_wavevector_of_this_cell": {"lower grain": 16.0, "upper grain": 12.0}, "program's_estimate_of_the_k_sum's_error_in_the_conductance_percent": 0.7}, "LAK": {"specific_resistance_fOhm_m2": 1.5, "conductance_per_fOhm_m2": 0.4336, "perfect_crystal's_ballistic_conductance_per_fOhm_m2": {"lower grain": 1.26, "upper grain": 1.2}, "percent_of_channels_reflected": {"lower grain": 65.7, "upper grain": 64.0}, "percent_that_must_reflect_for_want_of_a_channel_at_the_same_wavevector_of_this_cell": {"lower grain": 16.0, "upper grain": 12.0}, "program's_estimate_of_the_k_sum's_error_in_the_conductance_percent": 0.7}}, "range_across_methods_as_percent_of_their_mean": 5.9, "resistivity_that_one_such_boundary_across_a_line_every_10_nm_would_add_uOhm_cm": {"r²SCAN": 14.6, "PBEsol": 14.1, "LAK": 15.0}, "copper_calculated_likewise": {"boundary": "Σ5 (210)[001] symmetric tilt boundary", "specific_resistance_fOhm_m2": {"r²SCAN": 0.142, "PBEsol": 0.14, "LAK": 0.146}, "this_boundary's_over_that": {"r²SCAN": 10, "PBEsol": 10, "LAK": 10}}, "the_boundary": {"about": "In r²SCAN, for the clean boundary in the periodic bicrystal. A bond joins unlike atoms within 2.64 Å. An atom is disturbed if its neighbours lie, as a root mean square, over a tenth of the shortest bond from their places in either grain.", "lattice_constants_A": [4.232, 4.232, 4.232], "energy_J_m2": 1.814, "excess_volume_A3_per_A2": 0.45, "repeat's_area_A2": 38.0, "the_boundary's_plane_is": "no mirror or glide plane", "disturbed_atoms_per_nm2": 52.6, "net_bonds_missing_per_nm2": 15.8, "shortest_distances_A": {"bicrystal": {"N–N": 2.57, "N–Ti": 1.97, "Ti–Ti": 2.88}, "bulk": {"N–N": 2.99, "N–Ti": 2.12, "Ti–Ti": 2.99}}}, "its_electrons": {"method": "r²SCAN", "percent_reflected_at_0.15_eV_below_the_Fermi_level_at_it_and_0.15_eV_above": [66, 64, 62], "least_and_most_Bader_charge_e": {"between_the_crystals": {"N": [-1.86, -1.6], "Ti": [1.47, 1.99]}, "in_the_lower_crystal": {"N": -1.83, "Ti": 1.83}}}, "structure": {"repeat_in_the_plane_A": [[2.9926, 0.0, 0.0], [0.0, 12.6965, 0.0]], "lower_crystal": {"fills_the_heights_below_A": 3.446, "vectors_A": [[-2.9926, 0.0, 0.0], [0.0, -4.2322, 0.0], [1.4963, 2.1161, 1.4963]], "atoms_A": [["Ti", 1.496, 2.116, 7.187], ["N", 1.496, 0.0, 10.18]]}, "atoms_between_A": [["N", 1.496, 4.235, 4.185], ["N", 1.496, -0.002, 4.182], ["N", 1.496, 8.463, 4.19], ["Ti", 1.496, 10.576, 4.185], ["Ti", 1.496, 6.353, 4.177], ["Ti", 1.496, 2.116, 4.178], ["N", 0.0, 6.351, 5.694], ["N", 0.0, 2.117, 5.678], ["N", 0.0, 10.577, 5.684], ["Ti", 0.0, -0.004, 5.663], ["Ti", 0.0, 8.462, 5.689], ["Ti", 0.0, 4.239, 5.686], ["N", 1.496, 4.235, 7.175], ["Ti", 1.496, 2.118, 7.17], ["N", 1.496, -0.003, 7.175], ["Ti", 1.496, 6.352, 7.2], ["Ti", 1.496, 10.577, 7.175], ["N", 1.496, 8.465, 7.196], ["Ti", 0.0, 4.241, 8.652], ["N", 0.0, 2.111, 8.659], ["N", 0.0, 10.574, 8.666], ["N", 0.0, 6.36, 8.695], ["Ti", 0.0, -0.016, 8.679], ["Ti", 0.0, 8.475, 8.705], ["Ti", 1.496, 2.102, 10.148], ["N", 1.496, 4.225, 10.162], ["N", 1.496, -0.01, 10.166], ["Ti", 1.496, 6.351, 10.196], ["Ti", 1.496, 10.588, 10.19], ["N", 1.496, 8.477, 10.236], ["N", 0.0, 2.103, 11.603], ["Ti", 0.0, 12.641, 11.612], ["N", 0.0, 10.609, 11.606], ["Ti", 0.0, 4.178, 11.685], ["N", 0.0, 6.308, 11.697], ["Ti", 0.0, 8.649, 11.775], ["Ti", 1.496, 6.339, 13.079], ["N", 1.496, 4.141, 13.084], ["N", 1.496, 8.302, 13.108], ["Ti", 1.496, 1.953, 13.121], ["N", 0.0, 0.459, 13.647], ["Ti", 1.496, 11.753, 14.227], ["Ti", 0.0, 4.065, 14.581], ["N", 0.0, 10.419, 14.68], ["Ti", 1.496, 8.94, 15.003], ["N", 1.496, 2.613, 15.151], ["Ti", 0.0, 1.223, 15.579], ["N", 0.0, 7.633, 15.639], ["N", 1.496, 12.506, 16.1], ["Ti", 1.496, 6.247, 16.133], ["N", 0.0, 4.793, 16.568], ["Ti", 0.0, 11.084, 16.676], ["Ti", 1.496, 3.378, 17.074], ["N", 1.496, 9.704, 17.122], ["N", 0.0, 1.96, 17.599], ["Ti", 0.0, 8.323, 17.618], ["N", 1.496, 6.898, 18.101], ["Ti", 1.496, 0.54, 18.112], ["Ti", 0.0, 5.477, 18.579], ["N", 0.0, 11.83, 18.63], ["N", 1.496, 4.071, 19.085], ["Ti", 1.496, 10.428, 19.135], ["Ti", 0.0, 2.669, 19.613], ["N", 0.0, 9.015, 19.627], ["N", 1.496, 1.255, 20.094], ["Ti", 1.496, 7.597, 20.114], ["N", 0.0, 6.185, 20.593], ["Ti", 0.0, 12.546, 20.602], ["N", 1.496, 11.131, 21.116], ["Ti", 1.496, 4.783, 21.098], ["N", 0.0, 3.372, 21.596], ["Ti", 0.0, 9.716, 21.626], ["N", 1.496, 8.304, 22.101], ["Ti", 1.496, 1.962, 22.091], ["N", 0.0, 0.552, 22.599], ["Ti", 0.0, 6.9, 22.6], ["N", 1.496, 5.488, 23.098], ["Ti", 1.496, 11.837, 23.1], ["N", 0.0, 10.43, 23.615], ["Ti", 0.0, 4.072, 23.587]], "upper_crystal": {"fills_the_heights_above_A": 23.846, "vectors_A": [[2.9926, 0.0, 0.0], [0.0, 12.6965, 0.0], [-1.4963, 4.9375, 0.4988]], "atoms_A": [["Ti", 0.0, 8.308, 17.611], ["N", 0.0, 6.192, 20.603]]}}, "notes_on_the_results": {"doubts": ["In the transmission's longer slab r²SCAN leaves a force of 0.20 eV/Å on a relaxed atom."]}, "run_times": ["r²SCAN relaxation between two leads, in our DFT code (138 atoms): 494 s on 32 vCPUs (Intel Xeon).", "r²SCAN transmission in our DFT code (200 atoms): 2,099 s on 32 vCPUs (AMD EPYC 9755).", "PBEsol transmission in our DFT code (200 atoms): 1,902 s on 32 vCPUs (AMD EPYC 9755).", "LAK transmission in our DFT code (200 atoms): 1,434 s on 32 vCPUs (AMD EPYC)."]}